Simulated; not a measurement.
{"formula": "NbVAl2", "space_group": "I4/mmm", "property": "Bader charges", "method": {"name": "r²SCAN, with Bader's analysis of the density", "program": "our DFT code", "known_error": "In our tests on over 100 crystals, our DFT code's and VASP's mean charges of an element differed by 0.01 e in the median, and by about 0.3 e at most, in perchlorates, where our DFT code's match a calculation with all the electrons."}, "notes": ["A Bader charge is not an oxidation state: in a salt it's usually smaller, and in an alloy it also counts how the atoms share the space.", "Our own script averages the atoms' charges, and gives any maximum of the density on a bond between two like atoms of a non-metal or metalloid to those atoms.", "Electrons between the atoms, as in an electride, count as an atom's unless the density has a maximum there."], "caution": "The crystal's structure or ground state is in some doubt; see the notes after the results.", "values": {"mean_charges_e": {"Nb": -0.24, "V": 0.43, "Al": -0.1}, "mean_basin_volumes_Å3": {"Nb": 19.1, "V": 13.0, "Al": 15.0}}, "structure": {"cell": {"a": 3.87, "c": 8.285}, "sites": [["Nb", "2a", 0, 0, 0], ["V", "2b", 0, 0, 0.5], ["Al", "4d", 0, 0.5, 0.25]], "relaxed_in": "r²SCAN", "starting_structure": "a calculated one from the Alexandria database"}, "ground_state": {"method": "r²SCAN", "program": "our DFT code", "energy_above_hull_meV_per_atom": 99, "magnetic_order": "antiferromagnetic"}, "notes_on_the_results": {"notes": ["The remaining notes are on the crystal's structure and ground state.", "Only some starts reach its moments, and DFT often gives such a metal moments that the real one lacks, so this one's may not be real."]}, "run_times": {"this_property": ["Our DFT code, r²SCAN single point with Bader charges (8 atoms, 1,728 k-points, spin-polarised): 54 s on 16 vCPUs (Intel Xeon)."]}}